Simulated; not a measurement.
{"formula": "MnGeAs2", "space_group": "I-42d", "property": "relaxed structure and ground state", "method": {"name": "r²SCAN", "program": "dft", "in_general": "The crystal is relaxed with density functional theory in a plane-wave PAW code, using r²SCAN, a meta-GGA functional, with spin. DFT starts from a learned potential's guess (PET-MAD or PET-OMat) where that lies near the starting structure, and from the starting structure too where the guess goes far. A few collinear magnetic orders are tried wherever a moment survives, and the relaxation keeps the starting symmetry unless such an order lowers it. All this is at 0 K, for perfectly ordered crystals, without zero-point energy, spin–orbit coupling, a Hubbard U or long-range dispersion forces."}, "values": {"volume_Å3_per_atom": 23.45, "density_g_per_cm3": 4.91, "formation_energy_eV_per_atom": -0.192, "cohesive_energy_eV_per_atom": 3.4, "band_gap_eV": 1.08, "least_direct_gap_eV": 1.41, "magnetic_order": "antiferromagnetic", "net_spin_moment_μB_per_formula_unit": 0.0, "largest_atomic_spin_moment_μB": 4.09}, "structure": {"cell": {"a": 5.823, "c": 11.066}, "sites": [["Mn", "4a", 0, 0, 0], ["Ge", "4b", 0, 0, 0.5], ["As", "8d", 0.2619, 0.25, 0.125]], "relaxed_in": "r²SCAN", "starting_structure": "a calculated one from the Alexandria database", "before_relaxation": {"space_group": "I-42d", "cell": {"a": 5.791, "c": 11.388}, "sites": [["Mn", "4a", 0, 0, 0], ["Ge", "4b", 0, 0, 0.5], ["As", "8d", 0.2445, 0.25, 0.125]]}}, "notes_on_the_results": {"notes": ["Relaxed MnGeAs₂: space group I-42d, 8 atoms in the primitive cell, 23.45 Å³ per atom, 4.91 g/cm³", "Neighbours: Mn has 4 As at 2.52 Å [MnAs₄ tetrahedron]. Ge has 4 As at 2.44 Å [GeAs₄ tetrahedron]. As has 2 Ge at 2.44 Å and 2 Mn at 2.52 Å.", "Formation energy: −0.192 eV per atom, from antiferromagnetic δ-Mn (space group Im-3m, lower in r²SCAN than its usual form), Ge (space group Fd-3m) and black As (space group Cmce, not its usual form).", "Magnetism: antiferromagnetic, with no net moment. Spins are opposed in all of the Mn–Mn pairs at 4.02 Å and in none at 5.82 Å. The spins form alternating (001) layers, 2.8 Å apart. The moments within atomic spheres, whose radii are about 0.4 of each atom's shortest bond and so grow with it, are Mn ±4.09 μB.", "This is the lowest state found from six collinear starts. On the structure relaxed from parallel spins, rougher runs with fewer k-points give the states these energies in meV per Mn, by the share of Mn–Mn pairs that are opposed: this order (all at 4.04 Å and none at 5.85 Å), −120; 3/4 at 4.04 Å and half at 5.85 Å, −99; half at 4.04 Å and none at 5.85 Å, −72; half at 4.04 Å and all at 5.85 Å, −71; parallel, 0. With each relaxed and with the full k-points, this state lies 127 meV per Mn below parallel spins. The list leaves out further states, from −57 up. In the list, the state at 0 is a metal.", "Band gap (r²SCAN): 1.08 eV, indirect, from Γ to the zone-boundary point k = (0, 0, 1). The least direct gap is 1.41 eV, at a point near k = (0, 0, 0.15). Here k is in the reciprocal axes of the conventional cell."]}, "run_times": {"this_calculation": ["The learned potential PET-OMat, first guess at the structure, which DFT may not use (8 atoms): 14 s on 4 vCPUs (AMD EPYC).", "r²SCAN single point, 6 runs (8 atoms, spin-polarised): from 7 s (75 k-points) to 30 s (432 k-points) on 4 vCPUs (AMD EPYC), summing to 1.7 min.", "r²SCAN single point, 4 runs (16 atoms, spin-polarised, light settings): from 7 s (100 k-points) to 20 s (108 k-points) on 16 vCPUs (AMD EPYC), summing to 49 s.", "r²SCAN relaxation, 2 runs (8 atoms, spin-polarised, 5 steps): 6 s (75 k-points) and 10 s (200 k-points) on 16 vCPUs (AMD EPYC).", "r²SCAN single point with band energies (8 atoms, 200 k-points, bands at 49 k-points, spin-polarised): 9 s on 16 vCPUs (AMD EPYC).", "r²SCAN single point with band energies, 2 runs (8 atoms, 200 k-points, spin-polarised): 18 s (bands at 7 k-points) and 37 s (bands at 5 k-points) on 4 vCPUs.", "Together these used 31 vCPU-minutes."]}}